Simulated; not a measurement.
{"material": "amorphous SiO₂/largely crystalline HfO₂ with an oxide layer of 75% Ge and 25% Al", "family": "dipole layers between amorphous silica and largely crystalline hafnia", "design": {"dopant": "Ge", "codopant": "Al", "share": 25}, "added_cations_1e14_per_cm2": {"Al": 1.81, "Ge": 5.44}, "method": "Learned potentials made this structure. NEP89 quenched the two films, and PET-MAD relaxed them, and then, with every mass set to 25 u, melted the middle of the stack at 5000 K, held it at 3200 K for 4.5 ps, cooled it to 1400 K in 9 ps and then to 100 K, and relaxed it. r²SCAN at 500 eV (PAW, Γ point, dipole correction) then relaxed it for up to 12 steps, towards 0.12 eV/Å. Atoms tagged 0 stayed where the potentials put them, and those tagged 2 moved as one body. The undoped stacks' and crystalline oxides' values were calculated beforehand in the DFT code, with the same PAW files. A threshold shift is the vacuum step of a blank, which is the same stack with a layer of HfO₂, less this stack's.", "check_against_measurements": "This method missed its check: for six elements, differences between mean shifts were 0.32 V off, where 0.25 was allowed and predicting no change gives 0.44. That supports a large change's direction, and not its size. The other quantities are unchecked. Measured with Al alone, in other stacks: +40 mV for each 10¹⁴/cm² (Suarez-Segovia et al., IEEE Electron Device Letters), and +0.12 V for 0.56 nm of its oxide (Zheng et al., IEEE Transactions on Electron Devices, 2022). No measured shift was compared for Ge.", "limits": "There is no silicon channel, gate metal or fixed charge, and the layer was put at the interface by hand. The potentials have no explicit long-range electrostatics. PET-MAD's energies favour large dipoles more than r²SCAN's do, so it probably exaggerates differences between layers. The slab's free faces can set its gap. The melt's height is fixed by an assumed volume for each oxide, which the added thickness mostly repeats.", "note": "This is one small glass. Its step scatters from glass to glass by 0.6 to 1.2 V, depending on the layer, so only the mean of many is a prediction. A state's shares are as the DFT code divides it among the atoms, and another division would give other shares.", "zero_of_the_shifts": "The blank only adds HfO₂ to HfO₂, which should shift nothing, yet its vacuum step lies 0.26 ± 0.05 V from that of the stack with no layer, for an unknown cause. So the zero of these shifts is unsure by about that much, and those from the blank were mostly more negative than the measured ones.", "threshold_shift_of_all_cells_V": {"mean": 0.017, "standard_error": 0.077, "cells": 126, "mean_from_the_stack_with_no_layer": 0.277}, "left_out_of_the_mean_because": "the gap was under 0.2 eV", "r2SCAN": {"vacuum_step_hafnia_less_silica_eV": -3.628, "slab_gap_eV": 0.03, "highest_filled_state_shares": {"Si": 0.05, "O": 0.94, "Hf": 0.0, "Ge": 0.01, "Al": 0.0}, "lowest_empty_state_shares": {"Si": 0.04, "O": 0.57, "Hf": 0.15, "Ge": 0.24, "Al": 0.0}, "threshold_shift_V": 1.776, "largest_force_left_eV_per_angstrom": 0.108, "dopants": {"Al": {"effective_coordination_number": 3.56, "oxygen_bond_angstrom": 1.759, "share_of_its_oxygens_on_Si": 0.5, "share_of_its_oxygens_on_Hf": 0.5}, "Ge": {"effective_coordination_number": 3.95, "oxygen_bond_angstrom": 1.755, "share_of_its_oxygens_on_Si": 0.25, "share_of_its_oxygens_on_Hf": 0.55}}, "Si_O_Si_bridges": 40, "oxygens_on_one_Si": 16, "O_O_bonds": 0}, "structure_from_the_learned_potentials": {"cell_angstrom": [10.5, 10.5, 29.0], "elements": "Si Si Si O O O O O Si O O O O O O O O O Si O Si O O O Si O O O O O Si O Si O O Si Si O Si Si Si O O O Si O O O Si O O Si O Si Si O O O O O O O O Si O O O Si Si O Si Si Hf O O Hf Hf O Hf O O O O O O Hf O Hf O Hf Hf O O Hf Hf O O O O Hf O O Hf O O O O Hf Hf Hf O Hf O O O O O Hf O O O O O Hf O Hf Hf O Hf O O O Hf O Hf O O O O O Hf O O O Ge O Ge O O O O Ge O Ge Al O O O O O O O Al Ge O Ge O", "tags": "10100011001001011011010010101011010110001111011001101101000110010101100012212221222112122222121212221112112111221111212111212122111122222121112111111111111111111111111", "positions_angstrom": [[5.091, 9.178, 10.991], [5.356, 6.507, 5.863], [3.976, 1.225, 9.448], [4.18, 5.397, 5.702], [1.628, 4.806, 5.631], [1.114, 8.47, 7.797], [4.385, 2.536, 10.264], [6.019, 3.965, 11.61], [8.049, 5.33, 6.075], [6.78, 2.412, 8.528], [7.594, 0.624, 13.956], [6.089, 2.103, 6.011], [2.906, 4.525, 7.926], [5.482, 1.672, 12.615], [0.042, 10.028, 5.999], [7.957, 1.801, 11.666], [7.15, 6.15, 11.39], [6.75, 5.894, 5.27], [3.408, 5.496, 9.111], [6.539, 9.194, 11.723], [1.043, 8.726, 6.205], [5.368, 8.038, 9.846], [2.514, 9.02, 5.646], [9.442, 9.755, 8.331], [0.813, 0.907, 9.465], [4.476, 9.098, 7.549], [3.938, 8.811, 12.058], [7.927, 3.803, 6.583], [2.259, 10.388, 13.425], [8.487, 1.21, 6.78], [9.55, 2.189, 11.793], [0.468, 4.394, 16.734], [0.017, 8.71, 8.955], [9.55, 6.519, 12.196], [3.513, 2.834, 5.989], [9.154, 0.111, 13.839], [7.044, 1.817, 13.0], [0.571, 7.324, 5.545], [4.574, 1.642, 6.362], [4.758, 7.742, 8.383], [4.803, 4.226, 17.235], [2.376, 1.199, 9.55], [4.667, 10.494, 10.214], [3.519, 3.568, 12.437], [0.358, 5.767, 5.984], [10.444, 1.777, 10.527], [0.707, 9.806, 9.966], [5.62, 6.753, 7.446], [9.351, 6.058, 8.509], [2.513, 5.198, 10.44], [8.974, 4.993, 9.623], [4.083, 9.208, 5.968], [4.981, 5.337, 9.632], [3.035, 5.059, 11.982], [9.804, 0.37, 7.202], [9.741, 7.394, 9.424], [4.896, 7.964, 5.244], [0.142, 5.61, 7.604], [4.504, 1.344, 7.967], [7.23, 3.227, 13.861], [4.42, 5.975, 12.074], [0.369, 1.413, 7.907], [4.37, 0.25, 5.545], [5.661, 5.46, 11.107], [9.456, 5.36, 5.248], [1.41, 8.101, 12.383], [3.315, 7.041, 8.55], [2.683, 8.877, 13.084], [4.822, 2.871, 11.744], [8.207, 6.273, 7.395], [3.06, 4.377, 6.303], [7.349, 2.369, 6.992], [6.075, 7.488, 18.22], [9.9, 5.204, 23.7], [6.403, 8.011, 23.755], [8.132, 10.247, 19.721], [1.154, 9.162, 23.324], [9.902, 10.454, 23.701], [8.151, 3.911, 23.329], [7.096, 7.591, 14.113], [1.152, 7.692, 21.934], [1.15, 5.168, 21.742], [2.901, 5.204, 23.695], [1.42, 8.78, 19.374], [0.296, 6.799, 14.711], [2.902, 1.328, 22.225], [2.931, 10.239, 16.229], [8.154, 9.161, 23.328], [6.399, 2.761, 23.756], [6.401, 1.325, 22.231], [1.151, 3.912, 23.323], [8.149, 2.44, 21.942], [2.142, 6.917, 17.322], [2.903, 6.578, 22.226], [8.169, 5.453, 19.58], [4.66, 10.417, 21.743], [8.23, 0.695, 17.943], [2.903, 8.014, 23.751], [4.657, 5.168, 21.744], [4.652, 3.912, 23.326], [1.027, 1.849, 15.339], [3.073, 6.647, 20.128], [1.146, 0.212, 19.472], [8.152, 7.691, 21.939], [8.42, 2.606, 16.434], [9.062, 8.727, 18.99], [8.151, 5.165, 21.745], [3.276, 8.184, 16.412], [9.366, 8.912, 17.094], [7.874, 7.953, 12.377], [4.654, 7.692, 21.937], [9.9, 1.326, 22.228], [3.931, 1.754, 15.015], [8.636, 5.241, 15.347], [4.301, 8.854, 18.194], [6.196, 6.218, 20.044], [8.151, 10.416, 21.746], [6.972, 2.266, 18.128], [6.401, 5.202, 23.703], [8.031, 3.589, 19.071], [1.776, 5.39, 12.927], [3.029, 0.821, 19.94], [1.15, 10.417, 21.741], [10.211, 1.51, 16.655], [9.905, 8.013, 23.752], [4.788, 10.37, 19.451], [4.656, 9.162, 23.326], [1.15, 2.441, 21.934], [1.297, 6.88, 19.132], [1.131, 2.172, 18.075], [6.436, 1.17, 19.926], [9.98, 6.247, 19.977], [6.403, 6.575, 22.229], [4.652, 2.442, 21.936], [9.901, 6.577, 22.227], [6.402, 10.452, 23.704], [2.903, 10.454, 23.694], [4.759, 5.741, 17.879], [2.9, 2.764, 23.75], [3.36, 3.826, 16.623], [4.235, 5.066, 19.761], [7.597, 6.283, 17.916], [9.902, 2.763, 23.753], [5.08, 3.437, 18.67], [10.197, 5.798, 15.993], [7.333, 8.697, 16.784], [0.628, 6.695, 12.995], [6.407, 9.04, 19.584], [2.33, 4.566, 19.041], [3.009, 8.061, 14.466], [9.999, 1.297, 13.12], [4.552, 0.544, 16.046], [9.552, 3.77, 12.086], [6.321, 8.467, 15.35], [2.369, 0.935, 14.769], [9.547, 10.346, 15.419], [6.162, 3.774, 16.433], [9.87, 0.885, 20.132], [9.216, 9.226, 13.029], [5.189, 7.42, 16.195], [0.292, 10.308, 17.597], [5.437, 9.917, 15.029], [8.8, 5.117, 11.307], [7.691, 3.798, 15.397], [10.092, 7.063, 17.196], [1.868, 3.7, 17.603], [5.284, 0.914, 17.6]]}, "structure_after_r2SCAN": {"cell_angstrom": [10.5, 10.5, 29.0], "elements": "Si Si Si O O O O O Si O O O O O O O O O Si O Si O O O Si O O O O O Si O Si O O Si Si O Si Si Si O O O Si O O O Si O O Si O Si Si O O O O O O O O Si O O O Si Si O Si Si Hf O O Hf Hf O Hf O O O O O O Hf O Hf O Hf Hf O O Hf Hf O O O O Hf O O Hf O O O O Hf Hf Hf O Hf O O O O O Hf O O O O O Hf O Hf Hf O Hf O O O Hf O Hf O O O O O Hf O O O Ge O Ge O O O O Ge O Ge Al O O O O O O O Al Ge O Ge O", "tags": "10100011001001011011010010101011010110001111011001101101000110010101100012212221222112122222121212221112112111221111212111212122111122222121112111111111111111111111111", "positions_angstrom": [[5.139, 9.197, 10.977], [5.356, 6.507, 5.863], [3.99, 1.236, 9.444], [4.18, 5.397, 5.702], [1.628, 4.806, 5.631], [1.114, 8.47, 7.797], [4.372, 2.537, 10.292], [6.039, 3.969, 11.623], [8.049, 5.33, 6.075], [6.78, 2.412, 8.528], [7.632, 0.615, 13.977], [6.089, 2.103, 6.011], [2.906, 4.525, 7.926], [5.512, 1.676, 12.63], [0.042, 10.028, 5.999], [7.993, 1.792, 11.691], [7.181, 6.156, 11.398], [6.75, 5.894, 5.27], [3.417, 5.494, 9.107], [6.61, 9.217, 11.677], [1.043, 8.726, 6.205], [5.362, 8.034, 9.854], [2.514, 9.02, 5.646], [9.442, 9.755, 8.331], [0.824, 0.91, 9.458], [4.476, 9.098, 7.549], [4.04, 8.822, 12.106], [7.927, 3.803, 6.583], [2.363, 10.409, 13.462], [8.487, 1.21, 6.78], [9.579, 2.204, 11.8], [0.529, 4.409, 16.772], [0.017, 8.71, 8.955], [9.609, 6.536, 12.191], [3.513, 2.834, 5.989], [9.2, 0.122, 13.85], [7.072, 1.806, 13.014], [0.571, 7.324, 5.545], [4.574, 1.642, 6.362], [4.758, 7.742, 8.383], [4.88, 4.234, 17.27], [2.39, 1.179, 9.56], [4.678, 10.509, 10.229], [3.55, 3.58, 12.465], [0.358, 5.767, 5.984], [10.481, 1.784, 10.549], [0.698, 9.808, 9.972], [5.62, 6.753, 7.446], [9.351, 6.058, 8.509], [2.533, 5.208, 10.455], [9.0, 4.994, 9.632], [4.083, 9.208, 5.968], [4.99, 5.34, 9.64], [3.069, 5.067, 11.989], [9.804, 0.37, 7.202], [9.735, 7.399, 9.43], [4.896, 7.964, 5.244], [0.142, 5.61, 7.604], [4.504, 1.344, 7.967], [7.255, 3.205, 13.9], [4.455, 5.978, 12.083], [0.369, 1.413, 7.907], [4.37, 0.25, 5.545], [5.688, 5.462, 11.104], [9.456, 5.36, 5.248], [1.492, 8.134, 12.408], [3.315, 7.041, 8.55], [2.772, 8.899, 13.103], [4.843, 2.873, 11.755], [8.207, 6.273, 7.395], [3.06, 4.377, 6.303], [7.349, 2.369, 6.992], [6.187, 7.494, 18.239], [9.997, 5.164, 23.754], [6.5, 7.971, 23.809], [8.222, 10.265, 19.751], [1.25, 9.122, 23.378], [9.999, 10.414, 23.755], [8.248, 3.872, 23.383], [7.158, 7.635, 14.074], [1.249, 7.653, 21.988], [1.247, 5.128, 21.796], [2.998, 5.165, 23.75], [1.478, 8.758, 19.416], [0.323, 6.863, 14.719], [2.999, 1.289, 22.28], [3.013, 10.257, 16.276], [8.251, 9.122, 23.383], [6.496, 2.722, 23.81], [6.498, 1.286, 22.285], [1.248, 3.873, 23.378], [8.246, 2.401, 21.996], [2.262, 6.938, 17.352], [3.0, 6.539, 22.28], [8.266, 5.452, 19.625], [4.757, 10.378, 21.797], [8.327, 0.726, 17.999], [3.0, 7.975, 23.805], [4.754, 5.129, 21.798], [4.749, 3.872, 23.38], [1.13, 1.87, 15.377], [3.155, 6.639, 20.189], [1.238, 0.194, 19.494], [8.249, 7.652, 21.994], [8.499, 2.621, 16.463], [9.115, 8.732, 18.998], [8.248, 5.125, 21.8], [3.388, 8.195, 16.423], [9.47, 8.917, 17.112], [7.937, 7.98, 12.324], [4.751, 7.653, 21.992], [9.996, 1.286, 22.282], [4.039, 1.776, 15.075], [8.69, 5.261, 15.364], [4.402, 8.862, 18.222], [6.304, 6.213, 20.104], [8.248, 10.376, 21.8], [7.056, 2.29, 18.146], [6.498, 5.163, 23.757], [8.095, 3.589, 19.139], [1.825, 5.424, 12.956], [3.118, 0.788, 20.004], [1.247, 10.378, 21.796], [10.299, 1.522, 16.668], [10.002, 7.974, 23.806], [4.887, 10.359, 19.482], [4.752, 9.122, 23.38], [1.246, 2.401, 21.988], [1.394, 6.856, 19.14], [1.198, 2.18, 18.128], [6.525, 1.165, 19.986], [10.075, 6.242, 20.039], [6.5, 6.536, 22.284], [4.749, 2.403, 21.99], [9.998, 6.537, 22.281], [6.499, 10.412, 23.758], [3.0, 10.415, 23.748], [4.87, 5.752, 17.925], [2.997, 2.725, 23.804], [3.438, 3.854, 16.655], [4.335, 5.08, 19.796], [7.705, 6.284, 17.967], [9.999, 2.724, 23.807], [5.131, 3.439, 18.712], [10.269, 5.814, 15.995], [7.441, 8.69, 16.785], [0.68, 6.733, 12.998], [6.503, 9.043, 19.616], [2.41, 4.594, 19.066], [3.085, 8.086, 14.494], [10.031, 1.328, 13.15], [4.632, 0.548, 16.1], [9.564, 3.784, 12.107], [6.419, 8.468, 15.353], [2.474, 0.974, 14.786], [9.62, 10.366, 15.436], [6.244, 3.766, 16.492], [9.977, 0.849, 20.195], [9.27, 9.24, 13.04], [5.302, 7.417, 16.22], [0.377, 10.317, 17.625], [5.5, 9.907, 15.093], [8.832, 5.131, 11.307], [7.756, 3.806, 15.41], [10.204, 7.068, 17.235], [1.942, 3.709, 17.627], [5.378, 0.911, 17.654]]}, "run_times": ["melt and quench of 2 cells with the learned potential PET-MAD, 64 runs (167 atoms): 1,915 to 5,042 s each on 4 vCPUs (AMD EPYC, Intel Xeon).", "r²SCAN relaxation, 128 runs (167 atoms): 102 to 1,306 s each on 16 vCPUs (AMD EPYC, Intel Xeon).", "HSE06 single point, 4 runs (167 atoms): 376 to 426 s each on 16 vCPUs (AMD EPYC)."]}